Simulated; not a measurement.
{"formula": "Sc4Ni2RuIn", "space_group": "R-3m", "property": "plasma frequency and Fermi velocity", "method": {"name": "r²SCAN", "program": "The DFT code and BoltzTraP2 26.3.1", "known_error": "In our tests on 28 metals, its plasma frequencies missed the measured ones by 13% in the median and were mostly too high, most of all in the magnets Fe and FeSn, at 1.7 and 2.6 times the measured."}, "notes": ["BoltzTraP2 interpolated the bands from 1030 irreducible k-points. The sums over the Fermi surface are at 300 K, without spin–orbit coupling. The plasma frequency is Drude's, unscreened. All electrons are taken to have one mean free path λ, which isn't calculated. Correlations that make electrons heavier are left out.", "These are the figures of the magnetic order that is given, and can change much with that order."], "caution": "The crystal's structure or ground state is in some doubt; see the notes after the results.", "values": {"plasma_frequency_eV": 3.6, "rms_fermi_velocity_1e5_m_per_s": 4.34, "resistivity_times_mean_free_path_1e-16_ohm_m2": 17.7, "lowest_plasma_frequency_eV": 3.48, "highest_plasma_frequency_eV": 3.66, "resistivity_times_mean_free_path_along_best_axis_1e-16_ohm_m2": 17.1, "resistivity_times_mean_free_path_along_worst_axis_1e-16_ohm_m2": 18.9, "spin_polarisation_of_current_percent": -3}, "structure": {"cell": {"a": 4.615, "c": 22.898}, "sites": [["Sc", "6c", 0, 0, 0.1154], ["Sc", "6c", 0, 0, 0.3688], ["Ni", "6c", 0, 0, 0.251], ["Ru", "3a", 0, 0, 0], ["In", "3b", 0, 0, 0.5]], "relaxed_in": "r²SCAN", "starting_structure": "a calculated one from the Alexandria database"}, "ground_state": {"method": "r²SCAN", "program": "dft", "energy_above_hull_meV_per_atom": 72, "magnetic_order": "ferromagnetic", "kind_of_order_is_decided_in_this_method": false}, "notes_on_the_results": {"notes": ["The plasma frequency is 3.66 eV in the ab plane and 3.48 along c, with a root mean square of 3.60.", "The resistivity times λ is 17.1 × 10⁻¹⁶ Ω m² in the ab plane and 18.9 along c, with a harmonic mean of 17.7.", "The mean plasma frequency is 2.50 eV for the majority spin and 2.59 eV for the minority spin, which add in squares. In these sums the two spins have 0.23 and 0.23 states per eV and atom, with root-mean-square velocities of 4.24 and 4.44 × 10⁵ m/s. With one relaxation time, the current's spin polarisation is 3%, in favour of the minority spin.", "The remaining notes are on the crystal's structure and ground state.", "The magnetic order is undecided, since the lowest states are too close to rank with confidence. DFT often gives a metal weak moments that the real one lacks, so this one's may not be real."]}, "run_times": {"this_property": ["r²SCAN single point with band energies, 8 runs (8 atoms, 784 k-points, spin-polarised): from 19 s (bands at 58 k-points) to 90 s (bands at 320 k-points) on 16 vCPUs, summing to 4.9 min.", "BoltzTraP2, band interpolation and Boltzmann transport, 4 runs (8 atoms): from 4 s (9 bands, 58 irreducible k-points) to 8 s (10 bands, 1,030 irreducible k-points) on 4 vCPUs (AMD EPYC), summing to 25 s.", "Together these used 80 vCPU-minutes."]}}